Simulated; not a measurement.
{"formula": "C16H12Cl3NO4", "space_group": "P1", "property": "orbital make-up of the electronic states", "method": {"name": "r²SCAN+rVV10, with Löwdin's projections of the states", "program": "our DFT code", "known_error": "In our tests on 61 crystals, our DFT code and VASP agreed within 0.05 eV on a centre and 1 point on a share nine times in ten, but another choice of orbitals often changes a share by 10 to 60% of itself, and typically moves a centre by 0.1 eV, or by 0.3 for an early metal's d and 0.7 for a metal's p."}, "notes": ["Our DFT code projects the states on free atoms' orbitals, made orthogonal by Löwdin's method, and our own script averages over energy, so counts and shares are approximate.", "A shell's centre is the mean energy of the middle 80% of its filled states, over all its element's atoms, and its marks are the means around their 10% and 90% points. Its count includes its share of the bonds, so a formally empty shell has one too.", "What a shell has below the lowest energy that is counted, as in the 2s bands of N, O and F, is left out, so its count can be short.", "Energies are from the valence-band top, and states are counted down to −12 eV. A shell may have gaps between its marks, so its centre is a mean and needn't be a level. Weight in a distant band can pull a mark far out, and the centre too.", "The shares of the highest filled and the lowest empty state are means over any states that are degenerate with them. Those within 0.3 eV can differ, since a flatter band nearby can outweigh that state.", "The rest of the states lies in shells that aren't named, such as most elements' outer s, or in no orbital, as between the atoms.", "The remaining notes are on the crystal's structure and ground state.", "In a crystal of molecules, the gap in r²SCAN+rVV10 was typically 35 to 45% narrower than by G₀W₀ in our tests."], "structure": {"cell": {"a": 6.973, "b": 9.855, "c": 11.918, "alpha": 83.78, "beta": 80.24, "gamma": 86.46}, "sites": [["C", "1a", 0, 0, 0], ["C", "1a", -0.0069, 0.1393, 0.9629], ["C", "1a", 0.0823, 0.1918, 0.8454], ["C", "1a", 0.248, 0.1307, 0.6674], ["C", "1a", 0.2762, 1.0075, 0.6002], ["C", "1a", 0.2808, 0.633, 0.6532], ["C", "1a", 0.2976, 0.5167, 0.5954], ["C", "1a", 0.3181, 0.9141, 0.2415], ["C", "1a", 0.3474, 0.877, 0.6648], ["C", "1a", 0.3663, 0.7527, 0.6014], ["C", "1a", 0.3598, 0.0369, 0.1753], ["C", "1a", 0.3734, 0.7933, 0.1929], ["C", "1a", 0.3742, 0.5636, 0.0333], ["C", "1a", 0.4015, 0.5218, 0.4852], ["C", "1a", 0.4399, 0.4333, 0.9793], ["C", "1a", 0.4528, 0.0408, 0.0627], ["C", "1a", 0.4716, 0.755, 0.491], ["C", "1a", 0.4705, 0.7941, 0.0807], ["C", "1a", 0.4911, 0.6396, 0.4326], ["C", "1a", 0.5089, 0.9186, 0.0159], ["C", "1a", 0.5352, 0.6626, 0.0308], ["C", "1a", 0.612, 0.3618, 0.8073], ["C", "1a", 0.7216, 0.4029, 0.6918], ["C", "1a", 0.7707, 0.5376, 0.6557], ["C", "1a", 0.7704, 0.3005, 0.6181], ["C", "1a", 0.8357, 0.191, 0.1504], ["C", "1a", 0.8512, 0.0523, 0.1859], ["C", "1a", 0.863, 0.5713, 0.5447], ["C", "1a", 0.8591, 0.3333, 0.5063], ["C", "1a", 0.9012, 0.4687, 0.4716], ["C", "1a", 0.9102, 0.2343, 0.038], ["C", "1a", 0.9308, 0.9554, 0.1129], ["H", "1a", 0.0651, 0.9271, 0.9417], ["H", "1a", 0.169, 0.2129, 0.6233], ["H", "1a", 0.2003, 0.6288, 0.7395], ["H", "1a", 0.2298, 0.4246, 0.637], ["H", "1a", 0.2555, 0.8587, 0.7478], ["H", "1a", 0.2412, 0.9127, 0.3286], ["H", "1a", 0.3, 0.5373, 0.1206], ["H", "1a", 0.3147, 0.3763, 0.9709], ["H", "1a", 0.3391, 0.6975, 0.2435], ["H", "1a", 0.375, 0.0327, 0.5202], ["H", "1a", 0.3887, 0.1662, 0.678], ["H", "1a", 0.4825, 0.1368, 0.0112], ["H", "1a", 0.5453, 0.8458, 0.4513], ["H", "1a", 0.5308, 0.37, 0.0323], ["H", "1a", 0.5766, 0.6406, 0.3477], ["H", "1a", 0.5824, 0.9215, 0.9279], ["H", "1a", 0.6125, 0.6819, 0.9436], ["H", "1a", 0.7335, 0.6164, 0.7132], ["H", "1a", 0.7355, 0.1959, 0.6486], ["H", "1a", 0.7732, 0.2624, 0.2108], ["H", "1a", 0.9005, 0.6752, 0.5136], ["H", "1a", 0.8925, 0.2567, 0.4466], ["H", "1a", 0.9078, 0.3421, 0.0078], ["H", "1a", 0.9392, 0.8484, 0.1446], ["O", "1a", -0.0157, 0.421, 0.2834], ["O", "1a", 0.0431, 0.6212, 0.325], ["O", "1a", 0.1046, 0.3117, 0.8135], ["O", "1a", 0.1396, 0.0908, 0.7785], ["O", "1a", 0.5518, 0.4682, 0.8678], ["O", "1a", 0.5771, 0.2444, 0.8428], ["O", "1a", 0.6891, 0.0863, 0.3675], ["O", "1a", 0.836, 0.8894, 0.3404], ["N", "1a", 0.7869, 0.0061, 0.3064], ["N", "1a", 0.9828, 0.5061, 0.3517], ["Cl", "1a", 0.046, 0.9722, 0.5606], ["Cl", "1a", 0.1905, 0.6538, 0.9593], ["Cl", "1a", 0.2893, 0.189, 0.2347], ["Cl", "1a", 0.4209, 0.3779, 0.411], ["Cl", "1a", 0.5867, 0.9112, 0.6967], ["Cl", "1a", 0.7132, 0.5722, 0.1119]], "relaxed_in": "r²SCAN+rVV10", "starting_structure": "a measured one from the Crystallography Open Database"}, "values": {"filled_shells": {"C 2p": {"electrons_per_atom": 2.7, "centre_eV": -4.81, "lower_mark_eV": -9.3, "upper_mark_eV": -1.0}, "H 1s": {"electrons_per_atom": 0.7, "centre_eV": -5.6, "lower_mark_eV": -9.8, "upper_mark_eV": -2.7}, "O 2p": {"electrons_per_atom": 4.4, "centre_eV": -3.7, "lower_mark_eV": -8.2, "upper_mark_eV": -1.1}, "N 2p": {"electrons_per_atom": 1.9, "centre_eV": -7.82, "lower_mark_eV": -8.4, "upper_mark_eV": -6.3}, "Cl 3p": {"electrons_per_atom": 5.1, "centre_eV": -2.52, "lower_mark_eV": -5.8, "upper_mark_eV": -1.2}}, "shares_within_0.3_eV_of_the_valence_band_top_percent": {"C 2p": 70, "Cl 3p": 28, "O 2p": 1, "the rest": 1}, "shares_within_0.3_eV_of_the_conduction_band_bottom_percent": {"O 2p": 41, "C 2p": 36, "N 2p": 20, "the rest": 3}, "shares_of_the_highest_filled_state_percent": {"C 2p": 69, "Cl 3p": 29, "O 2p": 1, "the rest": 1}, "shares_of_the_lowest_empty_state_percent": {"O 2p": 40, "C 2p": 37, "N 2p": 20, "H 1s": 1, "the rest": 3}}, "ground_state": {"method": "r²SCAN+rVV10", "program": "our DFT code", "energy_above_hull_meV_per_atom": 351, "magnetic_order": "none"}, "notes_on_the_results": {"notes": ["The remaining notes are on the crystal's structure and ground state.", "Its volume ends 8% smaller than in the measured structure from which it began. The calculation leaves out thermal and zero-point expansion."]}, "run_times": {"this_property": ["Our DFT code, r²SCAN+rVV10 single point with density of states (72 atoms, 36 k-points, 240-point k-mesh for the density of states): 5.8 min on 16 vCPUs (AMD EPYC)."]}}